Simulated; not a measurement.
{"formula": "BiV3O9", "space_group": "C222_1", "property": "Seebeck coefficient against doping and temperature", "of": {"carriers": "holes"}, "method": {"name": "Boltzmann equation at a constant relaxation time, on r²SCAN's bands with spin–orbit coupling", "program": "The DFT code and BoltzTraP2 26.3.1", "known_error": "In our only tests with gaps over 1 eV in r²SCAN, on three oxides and TiCoSb, whose gaps reach 2.2 eV, it fell short of all 14 measured coefficients, typically by a third."}, "notes": ["BoltzTraP2 interpolated the bands from 54 k-points that symmetry leaves distinct, and misses further points near the edges by about 2 meV.", "Each mass is that of one parabolic band with as many holes and the same conductivity or Seebeck coefficient.", "The values without an axis are for grains of all orientations side by side.", "While one sign of carrier conducts, the coefficient depends on how the relaxation time changes with energy, and not on its length. The second set of values has scattering in proportion to the density of states, which in doped crystals missed measurements by more, nearly always falling short, and sometimes had the wrong sign.", "The highest power factor is sought among the dopings of 10¹⁷ to 10²¹ per cm³ that give the coefficient the carriers' own sign, and leave the Fermi level within 0.5 eV of the gap.", "Doping only moves the Fermi level in the static crystal's bands, which is crude at 10²¹ per cm³. Phonon drag and polarons are left out, and whether the crystal can be so doped or so heated isn't calculated.", "The remaining notes are on the crystal's structure and ground state.", "With spin–orbit coupling a gap in r²SCAN is usually too narrow, so it needn't be nearer the real one than the gap without."], "values": {"net_doping_per_cm3": [1e+18, 1e+19, 1e+20, 1e+21], "seebeck_coefficient_microvolt_per_K": {"300 K": [716, 518, 321, 133], "600 K": [770, 572, 373, 173], "900 K": [792, 593, 394, 193]}, "seebeck_coefficient_with_scattering_by_density_of_states_microvolt_per_K": {"300 K": [668, 470, 276, 107], "600 K": [745, 546, 349, 154], "900 K": [775, 577, 378, 179]}, "seebeck_coefficient_by_axis_microvolt_per_K": {"a": {"300 K": [722, 523, 326, 137], "600 K": [770, 571, 372, 170], "900 K": [786, 588, 389, 186]}, "b": {"300 K": [706, 508, 310, 120], "600 K": [764, 565, 367, 169], "900 K": [790, 591, 393, 192]}, "c": {"300 K": [748, 550, 356, 184], "600 K": [814, 615, 417, 216], "900 K": [839, 640, 442, 241]}}, "conductivity_over_relaxation_time_1e18_per_ohm_m_s": {"300 K": [0.0083, 0.083, 0.82, 7.6], "600 K": [0.0065, 0.065, 0.65, 6.0], "900 K": [0.005, 0.05, 0.5, 4.6]}, "conductivity_over_relaxation_time_by_axis_1e18_per_ohm_m_s": {"a": {"300 K": [0.014, 0.14, 1.4, 13], "600 K": [0.011, 0.11, 1.1, 10], "900 K": [0.0083, 0.083, 0.83, 7.6]}, "b": {"300 K": [0.01, 0.1, 1.0, 8.6], "600 K": [0.0074, 0.074, 0.73, 6.5], "900 K": [0.0056, 0.056, 0.55, 5.0]}, "c": {"300 K": [0.0011, 0.011, 0.11, 1.2], "600 K": [0.0012, 0.012, 0.12, 1.3], "900 K": [0.0012, 0.012, 0.12, 1.2]}}, "fermi_level_below_the_valence_band_top_eV": {"300 K": [-0.15, -0.09, -0.03, 0.05], "600 K": [-0.36, -0.24, -0.12, 0.01], "900 K": [-0.59, -0.41, -0.23, -0.04]}, "conductivity_mass_in_electron_masses": {"300 K": [3.4, 3.4, 3.4, 3.7], "600 K": [4.3, 4.3, 4.4, 4.7], "900 K": [5.6, 5.6, 5.7, 6.2]}, "seebeck_mass_in_electron_masses": {"300 K": [5.6, 5.6, 5.6, 5.2], "600 K": [4.3, 4.3, 4.2, 3.8], "900 K": [3.4, 3.4, 3.3, 3.0]}, "highest_power_factor_over_relaxation_time_1e10_W_per_m_K2_s": {"300 K": 14, "600 K": 18, "900 K": 17}, "doping_at_that_power_factor_per_cm3": {"300 K": 6e+20, "600 K": 8e+20, "900 K": 1e+21}, "seebeck_coefficient_at_that_power_factor_microvolt_per_K": {"300 K": 169, "600 K": 190, "900 K": 196}, "gap_of_these_bands_eV": 2.74}, "structure": {"cell": {"a": 8.997, "b": 11.779, "c": 7.521}, "sites": [["Bi", "4a", 0.1235, 0, 0], ["V", "4a", 0.7429, 0, 0], ["V", "8c", 0.0279, 0.3239, 0.468], ["O", "4b", 0, 0.3719, 0.25], ["O", "8c", 0.0147, 0.186, 0.4767], ["O", "8c", 0.1265, 0.3884, 0.9262], ["O", "8c", 0.1513, 0.0259, 0.6783], ["O", "8c", 0.1939, 0.3729, 0.5366]], "relaxed_in": "r²SCAN", "starting_structure": "a calculated one from the Alexandria database"}, "ground_state": {"method": "r²SCAN", "program": "dft", "energy_above_hull_meV_per_atom": 45, "magnetic_order": "none"}, "notes_on_the_results": {"notes": ["The bands have a gap of 2.74 eV, against a gap of 2.87 eV without spin–orbit coupling.", "Within 0.3 eV of their top, the valence bands have maxima at the zone-boundary point k = (0, 0, 0.5) (one valley, shared by 2 bands), at a point near k = (0, 0.3, 0) (2 valleys, in one spin–orbit branch, 0.23 eV lower) and at a point near k = (0, 0.27, 0) (2 valleys, in one spin–orbit branch, 0.24 eV lower). Here k is in the reciprocal axes of the conventional cell. Valleys with a barrier of under 15 meV between them count as one. Where the coupling parts the spins, a valley that is named for a point may lie beside it.", "The remaining notes are on the crystal's structure and ground state.", "Without spin–orbit coupling, a wide gap in r²SCAN of an oxide of Bi is typically within about 10% of the measured edge of absorption."]}, "run_times": {"this_property": ["r²SCAN+SOC single point with band energies, 2 runs (26 atoms, 3×3×3 k-mesh): 25 s (bands at 27 k-points) and 81 s (bands at 67 k-points) on 16 vCPUs (AMD EPYC).", "BoltzTraP2, band interpolation and Boltzmann transport (26 atoms, 48 bands, 54 irreducible k-points): 12 s on 4 vCPUs (AMD EPYC).", "BoltzTraP2, band interpolation and search for valleys (26 atoms, 48 bands, 54 irreducible k-points): 3 s on 4 vCPUs (AMD EPYC).", "Together these used 29 vCPU-minutes."]}}